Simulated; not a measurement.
{"formula": "Cu(BF4)F", "space_group": "C2/c", "property": "electronic permittivity and Born charges", "method": {"name": "HSE06 perturbation theory, with the ions held, on the structure from r²SCAN, in its magnetic order", "program": "dft", "known_error": "In our tests of HSE06 on 15 magnetic insulators, beside four in which it gave no value or didn't finish, the electronic permittivity was typically 6% from the measured one, and no crystal's mean error was much over 10%, except in two compounds of Eu, whose values were 20 and 51% too high."}, "notes": ["The indices and the reflectance, at normal incidence, hold well below the gap and above the vibrations, and the polarisability is by Clausius and Mossotti's relation. A single permittivity is a mean over directions, and the single index and the reflectance follow from the mean electronic permittivity. The principal indices are listed lowest first, and the birefringence is their spread.", "Tensors have x along a and y in the plane of a and b, and a Born tensor is that of the atom at its site's listed position, with a row for each direction of the field. An element's sites are numbered in the structure's order.", "The structure's stability wasn't tested in HSE06.", "The remaining notes are on the crystal's structure and ground state.", "r²SCAN can choose the wrong magnetic order, or give one to a crystal that really has none."], "caution": "The crystal's structure or ground state is in some doubt; see the notes after the results.", "values": {"electronic_permittivity": 1.96, "refractive_index": 1.4, "principal_refractive_indices": [1.371, 1.386, 1.442], "birefringence": 0.07, "reflectance_below_the_gap": 0.028, "electronic_polarisability_Å3_per_formula_unit": 4.95, "electronic_permittivity_tensor": [[1.9, 0, -0.06], [0, 1.92, 0], [-0.06, 0, 2.06]], "born_charges_e": [{"site": "Cu", "mean": 2.18, "tensor": [[2.01, -0.06, -0.29], [-0.16, 2.04, 0.09], [-0.17, -0.07, 2.5]]}, {"site": "B", "mean": 2.43, "tensor": [[2.34, 0, 0.35], [0, 2.52, 0], [-0.08, 0, 2.44]]}, {"site": "F1", "mean": -0.97, "tensor": [[-0.77, 0, 0.47], [0, -0.62, 0], [0.45, 0, -1.53]]}, {"site": "F2", "mean": -0.9, "tensor": [[-0.77, 0.25, 0.17], [0.3, -1.14, -0.4], [0.24, -0.4, -0.79]]}, {"site": "F3", "mean": -0.92, "tensor": [[-1.02, -0.33, -0.44], [-0.32, -0.83, -0.34], [-0.34, -0.3, -0.91]]}]}, "structure": {"cell": {"a": 6.926, "b": 7.978, "c": 6.825, "beta": 114.98}, "sites": [["Cu", "4a", 0, 0, 0], ["B", "4e", 0, 0.3346, 0.25], ["F", "4e", 0, 0.9131, 0.25], ["F", "8f", 0.0899, 0.2307, 0.1419], ["F", "8f", 0.1593, 0.4329, 0.4001]], "relaxed_in": "r²SCAN", "starting_structure": "a calculated one from the Alexandria database"}, "ground_state": {"method": "r²SCAN", "program": "dft", "energy_above_hull_meV_per_atom": 0, "magnetic_order": "antiferromagnetic"}, "notes_on_the_results": {"notes": ["The remaining notes are on the crystal's structure and ground state.", "Learned potentials relaxed some other structures of this formula and put them higher, and DFT didn't calculate them, so one may still be lower.", "Without a U, the gap in r²SCAN of a compound with moments on an open d shell can be several times too narrow."]}, "run_times": {"this_property": ["HSE06 single point (14 atoms, 30 k-points, spin-polarised): 21 s on 16 vCPUs (AMD EPYC).", "HSE06 DFPT permittivity and Born charges with their ground state (14 atoms, 30 k-points, further k-points of its own for the field's response, spin-polarised): 4.5 min on 16 vCPUs (AMD EPYC).", "Together these used 77 vCPU-minutes."]}}